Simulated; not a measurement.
{"formula": "CaLaNiCu", "space_group": "Amm2", "property": "Bader charges", "method": {"name": "r²SCAN, with Bader's analysis of the density", "program": "our DFT code", "known_error": "In our tests on over 100 crystals, our DFT code's and VASP's mean charges of an element differed by 0.01 e in the median, and by about 0.3 e at most, in perchlorates, where our DFT code's match a calculation with all the electrons."}, "notes": ["A Bader charge is not an oxidation state: in a salt it's usually smaller, and in an alloy it also counts how the atoms share the space.", "Our own script averages the atoms' charges, and gives any maximum of the density on a bond between two like atoms of a non-metal or metalloid to those atoms.", "Electrons between the atoms, as in an electride, count as an atom's unless the density has a maximum there."], "values": {"mean_charges_e": {"Ca": 1.29, "La": 1.14, "Ni": -1.26, "Cu": -1.17}, "mean_basin_volumes_Å3": {"Ca": 15.4, "La": 26.3, "Ni": 24.8, "Cu": 26.4}}, "structure": {"cell": {"a": 4.125, "b": 4.011, "c": 11.233}, "sites": [["Ca", "2a", 0, 0, 0], ["La", "2b", 0.5, 0, 0.2758], ["Ni", "2a", 0, 0, 0.7078], ["Cu", "2b", 0.5, 0, 0.5785]], "relaxed_in": "r²SCAN", "starting_structure": "a calculated one from the Alexandria database"}, "ground_state": {"method": "r²SCAN", "program": "our DFT code", "energy_above_hull_meV_per_atom": 29, "magnetic_order": "none"}, "run_times": {"this_property": ["Our DFT code, r²SCAN single point with Bader charges (4 atoms, 2,304 k-points): 48 s on 4 vCPUs (AMD EPYC)."]}}